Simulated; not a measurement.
{"formula": "Ag2SnSe2S", "space_group": "Cmc2_1", "property": "doping limits", "method": {"name": "r²SCAN+rVV10 supercells of the charged native defects, at one k-point, corrected for their size, and set against HSE06's band edges", "program": "VASP 6.6.1, with our DFT code for the band edges and the permittivity, and pydefect 0.10.1 for the correction", "known_error": "Where two crystals' limits differed by 0.75 eV or more, the one with the lower value had reached the higher measured carrier density in 26 of 26 p-type pairs, mostly against three oxides, and 36 of 47 n-type ones, and in wide gaps the limits can be too hopeful by 0.7 eV or more."}, "notes": ["A limit is the Fermi level at which the first of these native defects costs nothing, and says nothing of whether a dopant dissolves or is shallow.", "The remaining notes are on the crystal's structure and ground state.", "r²SCAN+rVV10 puts Cu's and Ag's filled d levels too high, so such a compound's gap is typically 0.6 to 1.1 eV too narrow, and can close."], "values": {"host_band_gap_eV": 0.81, "p_type_limit_above_valence_band_eV": -0.06, "n_type_limit_below_conduction_band_eV": null, "growth_for_these_limits": "the best for each doping"}, "structure": {"cell": {"a": 12.493, "b": 7.324, "c": 6.826}, "sites": [["Ag", "8b", 0.1465, 0.1598, 0], ["Sn", "4a", 0, 0.3315, 0.4779], ["Se", "8b", 0.1699, 0.178, 0.3801], ["S", "4a", 0, 0.3517, 0.8466]], "relaxed_in": "r²SCAN+rVV10", "starting_structure": "a calculated one from the Alexandria database"}, "ground_state": {"method": "r²SCAN+rVV10", "program": "our DFT code", "energy_above_hull_meV_per_atom": 39, "magnetic_order": "none"}, "notes_on_the_results": {"notes": ["The limits are from vacancies of Ag, Sn, Se and S; interstitial Ag, Sn, Se and S; the antisites S on Ag, S on Sn, Se on Ag, Se on Sn, Ag on S, Ag on Se, Sn on Ag, Ag on Sn, Sn on S and Sn on Se. Net charges are in brackets, with any spin. With its electrons paired, each is taken at its usual charges, or, if it has none, at growing charges of both signs, up to one that is too great for it, and beyond 4 only as far as its ions' full charges lead. Unpaired electrons are tried where one of those states has a level for them. A listed state needn't be the defect's stable one anywhere in the gap, and at a high charge may include carriers that the host traps beside it. The supercell has 48 atoms, and its images lie 10.0 Å apart. There, at one mean-value k-point, away from Γ, VASP relaxed 62 defect structures with PBEsol, and then, with r²SCAN+rVV10, each defect's best at each charge that it held. A relaxation stops, often at its first step in the second functional, once it is predicted to gain under 4 meV more in the first or 8 meV in the second, and that gain is counted. One that runs out of steps may have up to 50 meV left. The size correction (after Kumagai and Oba) uses a static permittivity of 10.4 to 13.2 by axis, from our DFT code's perturbation theory with r²SCAN. That functional gives this crystal a direct gap of only 0.35 eV, so the permittivity is a rough one, from a coarse k-mesh that avoids the points of high symmetry.", "Aligned by the mean electrostatic potential, HSE06's valence-band top lies 0.38 eV below r²SCAN+rVV10's, and its conduction-band bottom 0.22 eV above r²SCAN+rVV10's, whose gap is 0.21 eV with the supercell's settings. These values leave out spin–orbit coupling, which hardly changes the ground state's gap. The chemical potentials are bounded by the crystal's competing phases, calculated in our DFT code with r²SCAN+rVV10 at 0 K. Any lower form of its own formula is ignored. These energies put the crystal 39 meV per atom above its competing phases of other formulas, so it is taken as level with them, which narrows the chemical potentials' range or fixes them.", "p-type limit: −0.06 eV, counted from the valence-band top into the gap, and so inside the band. Only with the Fermi level there would interstitial Ag (+) cost nothing. By HSE06's edges that is too near the edge to tell whether p-type doping is hindered. This is with chemical potentials, counted from the elements at 0 K, of −0.17 eV for Ag, −1.24 eV for Sn, −0.05 eV for Se and −0.16 eV for S, in equilibrium with solid SnS₂ from the Materials Project, solid SnSe₂ from the Materials Project, solid Ag₈SnSe₆ from the Materials Project and solid AgSe₂ (structure by analogy). The limit depends on how stable solid AgSe₂ really is, for which only a predicted structure was used.", "In that growth, with the Fermi level at the valence-band top, the formation energies, in the order in which the donors would pin it, are 0.06 eV for interstitial Ag (+), 0.82 eV for Sn on Ag (3+), 0.72 eV for Sn on Ag (2+, spin 1/2), 0.92 eV for interstitial Sn (2+), 0.52 eV for Se on Ag (+), 0.70 eV for Sn on Ag (+), 0.90 eV for Ag on Se (+), 0.99 eV for S on Ag (+) and 2.20 eV for Ag on S (+). Where a defect costs more at a greater charge, by these energies it never takes that charge with the Fermi level in the gap. Interstitial Ag (+) has 3 Se at 2.62 to 2.76 Å and 3 Ag at 2.73 to 2.84 Å.", "n-type limit: not settled, since the whole cell rearranged around one form of Ag on S (3−) and Ag on Se (3−), which might pin first. The structures that did settle put it at −0.13 eV or more, counted from the conduction-band bottom into the gap. Only with the Fermi level at that value would the Ag vacancy (−) cost nothing. This is with chemical potentials, counted from the elements at 0 K, of −0.10 eV for Ag, −0.95 eV for Sn, −0.19 eV for Se and −0.31 eV for S, in equilibrium with solid SnS₂ from the Materials Project, solid SnSe₂ from the Materials Project, solid Ag₈SnSe₆ from the Materials Project and solid AgSnSe₂ from the Materials Project.", "In that growth, with the Fermi level at the conduction-band bottom, the formation energies, in the order in which the acceptors would pin it, are 0.13 eV for the Ag vacancy (−), 1.05 eV for the S vacancy (2−), 1.32 eV for Ag on Sn (2−, spin 1/2), 2.04 eV for Ag on Sn (3−), 2.12 eV for Ag on S (3−), 1.55 eV for the Sn vacancy (2−), 3.15 eV for the Sn vacancy (4−), 1.59 eV for interstitial S (2−), 2.47 eV for the Sn vacancy (3−, spin 1/2), 1.83 eV for interstitial Se (2−), 2.05 eV for Sn on S (2−), 1.04 eV for the S vacancy (−, spin 1/2), 1.27 eV for Ag on S (−), 1.30 eV for the Sn vacancy (−, spin 1/2), 1.34 eV for interstitial S (−, spin 1/2), 1.40 eV for Ag on Se (−), 1.47 eV for the Se vacancy (−, spin 1/2), 1.49 eV for interstitial Se (−, spin 1/2) and 2.56 eV for Sn on S (−, spin 1/2). Where a defect costs more at a greater charge, by these energies it never takes that charge with the Fermi level in the gap. For the Se vacancy (2−) and Sn on Se (2−) there is only a rough estimate from PBEsol, by which each would pin the Fermi level later. Around the Ag vacancy (−), its nearest S (at first 2.53 Å away) moves about 0.15 Å inwards, and its 3 nearest Se (at first 2.61 to 2.71 Å away) move about 0.3 Å inwards.", "The S vacancy (2+), the S vacancy (+), the Se vacancy (2+), the Se vacancy (+), interstitial Sn (4+), interstitial Sn (3+), S on Ag (3+), S on Ag (2+), S on Sn (2+), S on Sn (+), Se on Ag (3+), Se on Ag (2+), Se on Sn (2+), Se on Sn (+), Ag on S (3+), Ag on S (2+), Ag on Se (3+) and Ag on Se (2+) are left out, since each doesn't hold that charge here, and takes electrons from the valence band or from distant atoms. Whether a defect holds a charge was tested only in PBEsol or r²SCAN, so a state that is left out might be held with the Fermi level between r²SCAN's band edge and HSE06's. The p-type limit lies beyond r²SCAN's own band edge, so such a state could pin the Fermi level sooner. A hole or an electron in a wide orbital that is made of a band's own states is taken to move with that band's edge from r²SCAN to HSE06. The formation energies above include that change, which is 0.75 eV for Ag on S (+), 0.22 eV for the Se vacancy (−, spin 1/2) and 0.38 eV for Sn on S (−, spin 1/2)."]}, "run_times": {"this_property": ["Our DFT code, r²SCAN single point, 2 runs (12 atoms): 26 s (36 k-points) and 39 s (120 k-points) on 4 vCPUs (Intel Xeon).", "Our DFT code, r²SCAN single point with band energies (12 atoms, 72 k-points, bands at 84 k-points): 13 s on 16 vCPUs (AMD EPYC).", "Our DFT code, r²SCAN single point with band energies, 2 runs (12 atoms): 22 s (64 k-points, bands at 4 k-points) and 36 s (72 k-points, bands at 8 k-points) on 4 vCPUs.", "Our DFT code, HSE06 single point with band energies, 2 runs (12 atoms, 60 k-points): 3.0 min (bands at 1 k-point) and 5.2 min (bands at 5 k-points) on 16 vCPUs (AMD EPYC).", "Our DFT code, HSE06 single point (12 atoms, 60 k-points): 1.9 min on 16 vCPUs (AMD EPYC).", "Our DFT code, r²SCAN DFPT permittivity and Born charges with their ground state (12 atoms, 36 k-points): 4.1 min on 16 vCPUs (AMD EPYC).", "Our DFT code, r²SCAN DFPT Γ-point phonons with their ground state (12 atoms, 36 k-points): 16 min on 16 vCPUs (AMD EPYC).", "pydefect, finite-size charge corrections, 91 runs: 2 to 4 s each on 4 vCPUs, summing to 3.4 min.", "Its runs, timed or not, include those on the perfect crystal, and any on an element, but not those behind its hull of competing phases."]}}